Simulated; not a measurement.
{"formula": "Lu2WO6", "space_group": "P2_12_12_1", "property": "dielectric response", "method": {"name": "r²SCAN perturbation theory, at 0 K", "program": "dft", "known_error": "In our tests against measurements, in r²SCAN, electronic permittivities under 5, in transition metals' compounds, were typically 10% off (4 crystals), and static ones under 20 were 4% off (85, mostly measured at room temperature)."}, "notes": ["The indices and the reflectance, at normal incidence, hold well below the gap and above the vibrations, and the polarisability is by Clausius and Mossotti's relation. A single permittivity is a mean over directions, and the single index and the reflectance follow from the mean electronic permittivity. The principal indices are listed lowest first, and the birefringence is their spread.", "Tensors have x along a and y in the plane of a and b, and a Born tensor is that of the atom at its site's listed position, with a row for each direction of the field. An element's sites are numbered in the structure's order.", "The listed frequencies are harmonic, at Γ and transverse, with each degenerate set given once. Stability away from Γ wasn't calculated.", "The static permittivity is for a cell that keeps its shape, so it leaves out any part from a piezoelectric strain.", "The values leave out spin–orbit coupling.", "The remaining notes are on the crystal's structure and ground state.", "In a wide-gap oxide of Ti, V, Nb, Ta, Mo or W, the gap in r²SCAN is typically 0 to 15% below the measured edge of absorption, by our tests.", "With spin–orbit coupling a gap in r²SCAN is usually too narrow, so it needn't be nearer the real one than the gap without."], "caution": "The crystal's structure or ground state is in some doubt; see the notes after the results.", "structure": {"cell": {"a": 5.135, "b": 8.94, "c": 9.753}, "sites": [["Lu", "4a", 0.0147, 0.1038, 0.4674], ["Lu", "4a", 0.04, 0.2194, 0.8736], ["W", "4a", 0.0376, 0.4948, 0.3448], ["O", "4a", 0.09, 0.8421, 0.032], ["O", "4a", 0.1778, 0.6381, 0.8182], ["O", "4a", 0.1776, 0.9543, 0.302], ["O", "4a", 0.1975, 0.6412, 0.2345], ["O", "4a", 0.2345, 0.1155, 0.0699], ["O", "4a", 0.2468, 0.5896, 0.4955]], "relaxed_in": "r²SCAN", "starting_structure": "a calculated one from the Alexandria database"}, "values": {"static_permittivity": 18.1, "electronic_permittivity": 4.46, "ionic_permittivity": 13.6, "refractive_index": 2.11, "principal_refractive_indices": [2.099, 2.1, 2.135], "birefringence": 0.036, "reflectance_below_the_gap": 0.128, "electronic_polarisability_Å3_per_formula_unit": 14.3, "static_permittivity_tensor": [[19.3, 0, 0], [0, 17.9, 0], [0, 0, 17.1]], "electronic_permittivity_tensor": [[4.56, 0, 0], [0, 4.41, 0], [0, 0, 4.41]], "born_charges_e": [{"site": "Lu1", "mean": 3.79, "tensor": [[3.64, 0.17, 0], [0.05, 3.71, -0.02], [0.3, -0.08, 4.0]]}, {"site": "Lu2", "mean": 4.19, "tensor": [[4.41, -0.08, -0.17], [0.18, 4.37, 0.09], [-0.31, 0.26, 3.79]]}, {"site": "W", "mean": 6.9, "tensor": [[7.23, -0.16, -0.26], [0.03, 6.58, -0.37], [-0.06, -0.14, 6.88]]}, {"site": "O1", "mean": -2.57, "tensor": [[-2.36, 0.29, 0.95], [0.28, -3.29, -1.06], [0.79, -0.77, -2.06]]}, {"site": "O2", "mean": -2.45, "tensor": [[-3.04, 1.18, -0.35], [1.2, -2.23, 0.38], [-0.25, 0.44, -2.09]]}, {"site": "O3", "mean": -2.42, "tensor": [[-2.33, 0.73, -1.16], [0.84, -1.64, 0.34], [-1.21, 0.24, -3.29]]}, {"site": "O4", "mean": -2.35, "tensor": [[-1.85, -0.87, -0.01], [-0.99, -2.54, 0.71], [0.03, 0.61, -2.65]]}, {"site": "O5", "mean": -2.58, "tensor": [[-3.13, -1.02, 0.59], [-1.04, -2.55, 0.44], [0.45, 0.5, -2.05]]}, {"site": "O6", "mean": -2.5, "tensor": [[-2.57, -0.21, -0.53], [0.03, -2.41, -0.54], [-0.4, -0.49, -2.53]]}], "infrared_active_frequencies_cm-1": [64, 77, 78, 83, 88, 93, 94, 105, 111, 120, 124, 133, 147, 148, 154, 155, 158, 163, 165, 166, 173, 173, 182, 186, 191, 204, 204, 235, 251, 254, 267, 269, 270, 283, 287, 288, 308, 313, 315, 325, 330, 331, 356, 358, 368, 392, 395, 412, 435, 439, 440, 455, 479, 480, 503, 515, 518, 539, 548, 551, 568, 570, 575, 604, 613, 621, 637, 637, 641, 651, 658, 698, 719, 728, 765, 832, 843, 847], "permittivity_that_each_adds": [0.0, 0.1, 0.0, 0.0, 0.4, 0.01, 0.41, 0.03, 0.22, 0.34, 0.02, 0.3, 0.0, 0.12, 0.01, 0.33, 0.2, 0.49, 0.03, 0.08, 0.1, 0.78, 0.73, 0.14, 0.31, 0.05, 0.0, 0.12, 0.43, 0.0, 0.03, 0.18, 0.22, 1.2, 0.13, 0.0, 0.14, 0.27, 0.22, 0.79, 0.04, 0.0, 0.34, 0.99, 0.58, 0.21, 0.08, 0.04, 0.29, 0.04, 0.75, 0.09, 0.3, 0.0, 0.06, 0.02, 0.01, 0.0, 0.0, 0.01, 0.2, 0.07, 0.07, 0.04, 0.06, 0.01, 0.01, 0.02, 0.19, 0.01, 0.09, 0.0, 0.07, 0.0, 0.0, 0.02, 0.0, 0.01], "other_optical_frequencies_cm-1": [64, 72, 83, 96, 101, 129, 148, 172, 185, 198, 236, 248, 278, 305, 343, 371, 381, 393, 468, 498, 541, 556, 604, 616, 647, 701, 839], "highest_polar_longitudinal_frequency_cm-1": 853}, "ground_state": {"method": "r²SCAN", "program": "dft", "energy_above_hull_meV_per_atom": 25, "magnetic_order": "none"}, "notes_on_the_results": {"notes": ["Of the 13.6 that the ions add to the mean permittivity, 1.20 comes from the vibration at 283 cm⁻¹ (kinetic energy 82% O and 17% W). The lowest vibration that adds 0.1 or more is at 77 cm⁻¹ (57% Lu and 37% W), and adds 0.10. The polar vibrations' mean frequency, weighted by what each adds and taken over inverse squares, is 193 cm⁻¹.", "The lowest optical vibration's kinetic energy is 53% Lu, 36% W and 12% O, and the highest one's 98% O.", "The remaining notes are on the crystal's structure and ground state.", "The crystal lies 25 meV per atom above another structure of this formula, a measured one (COD 7712111) in space group P2/c.", "The ground state's band edges weren't searched for again with spin–orbit coupling, so its gap with that may be too wide."]}, "run_times": {"this_property": ["r²SCAN DFPT Γ-point phonons, permittivity and Born charges with their ground state (36 atoms, 24 k-points, further k-points of its own for the field's response): 3.0 min on 16 vCPUs (AMD EPYC)."]}}